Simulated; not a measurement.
{"step": "CH3CHCH2* → CH2CHCH2* + H*", "face": "NiAl(110)", "about": "Part of a network of reactions for the thermal atomic layer deposition of NiAl on itself. The slab was cut from the crystal at rev-vdW-DF2's lattice (a = 2.881 Å), and is 6.2 Å thick, with its lowest 50% of atoms held and Al and Ni outermost. In rev-vdW-DF2 it had the lowest surface energy of 8 endings of 5 low-index faces that aren't polar, each in its smallest cell, at chemical potentials midway between those of the film's equilibria with its two neighbouring solids. In rev-vdW-DF2's tests of this slab with Cl, CO and an adatom, a finer k-mesh than the energies' moved an energy of adsorption by up to 0.02 eV (1.2%), a wider cell (where the site was the same) by 0.01 eV (1.1%), and more held layers by 0.04 eV (2.9%), where the percentages are of those energies' mean size.", "method": "Plane-wave PAW DFT in our DFT code. rev-vdW-DF2 made the structures and vibrations, from starts that learned potentials proposed, and r²SCAN+rVV10, optB88-vdW and RPBE are single points on those structures. optB88-vdW is close kin to rev-vdW-DF2, so their agreement shows little, and RPBE has no dispersion, so it binds large fragments too weakly. A star marks what is adsorbed. Each fragment is alone in its cell on a clean face, where a film that grows is crowded and rough. Energies are electronic, with no zero-point energy unless they say so. The slab is Al32Ni32, with its lowest 32 atoms held, in a cell of 0.94 nm² by 22.5 Å, with a dipole correction. Its k-mesh is 2×2 shifted for structures and 3×3 for energies, which are extrapolated from a Gaussian smearing of 0.2 eV. Each energy had a search for lower electronic states. rev-vdW-DF2's also tested for a magnet, and the other methods have spin only where it found one. Wavenumbers are with the slab held still, so by the reduced mass the stretch of a bond to one of its atoms is too low, by up to about half where that atom is much the lighter. Reactants and products are each at their lowest found, and apart, from runs that aren't among those timed here. Free molecules and solids were relaxed in rev-vdW-DF2 too, in cells and meshes of their own, and each method has one cutoff for them and the slab. Atoms count as bonded within 1.22 times the sum of their covalent radii plus 0.1 Å, and hollows of different stacking aren't told apart.", "search": "The learned potential PET-MAD began 18 scans and 40 guesses with the bonds half made, and refined the lowest, which it also tried at 24 other places. Another learned potential climbed from 32 copies of the lowest tops. DFT tried 3 of the lowest paths, and a lower one may exist. Moves between sites and conformers are taken to be faster than the step. One calculator jumped between all these structures, which is the likely cause of any warning on its trajectory's energy.", "known_errors": ["Against 15 barriers of small molecules on Ru, Rh, Ir and NiAl, derived from measurements (three are those of functionals that match molecular beams, one of them RPBE), the mean absolute error was 0.41 eV (46% of the mean size) in rev-vdW-DF2, 0.50 (55%) in r²SCAN+rVV10, 0.35 (39%) in optB88-vdW and 0.16 (18%) in RPBE. On average rev-vdW-DF2 put the 7 from the gas 0.56 eV (77%) too low, the 5 splittings on the surface 0.29 eV (31%) too low and the 3 recombinations 0.28 eV (22%) too high. In rev-vdW-DF2, 29 differences between them of over 0.2 eV (0.87 on average) were 58% off, and 86% had the right sign. So rev-vdW-DF2 missed our pass mark (0.2 eV and 25%, with differences under 50% off and 85% right in sign). RPBE met it. Trends between faces are barely tested. No measured case had a halogen, a precursor or a large ligand, or was on Mo or a silicide.", "A random 162 steps were searched again on PET-MAD alone, about three times as hard and from another seed. In rev-vdW-DF2 its top was over 0.1 eV lower (about 14% of a typical barrier) in 24, and that much higher in 11. Only 10 of the lower ones were converged saddles that lead to the products, and those were at most 0.5 eV lower.", "As a test of the program alone, VASP made r²SCAN+rVV10 single points on the same structures for 1099 steps of smaller fragments without spin. Its barriers differed from our DFT code's by a mean 0.004 eV (0.6% of their mean size), and by at most 0.03."], "outcome": "The top is a saddle that was converged on DFT's forces, with a negative curvature along its mode. DFT relaxations from its two sides gave the structures before and after it. Those could stop at 0.05 eV/Å, so either may be a shelf and no true minimum.", "top_above_the_reactants_eV": {"rev-vdW-DF2": 1.05, "r²SCAN+rVV10": 1.09, "optB88-vdW": 1.06, "RPBE": 1.15, "range": "0.10 eV, 9% of their mean size (0.04 eV without RPBE)"}, "top_above_the_free_molecule_eV": {"rev-vdW-DF2": 0.63, "r²SCAN+rVV10": 0.54, "optB88-vdW": 0.68, "RPBE": 1.49, "range": "0.95 eV, 114% of their mean size (0.14 eV without RPBE)", "signs": "agree"}, "reaction_energy_eV": {"rev-vdW-DF2": 0.17, "r²SCAN+rVV10": 0.07, "optB88-vdW": 0.21, "RPBE": 0.37, "range": "0.30 eV, 146% of their mean size (0.14 eV without RPBE)", "signs": "agree"}, "rates": {"about": "By transition-state theory, at kT/h over the highest in free energy of the top and the two sides, with no tunnelling, diffusion or count of equivalent paths. Where two fragments meet, a constant is per site, and is to be multiplied by both coverages. The adsorbate's atoms vibrate harmonically on a rigid slab, with imaginary modes and those under 50 cm⁻¹ raised to that, which understates the entropy of what is loosely bound.", "°C": [200, 300, 400], "forward": {"rev-vdW-DF2_zero_point_change_to_the_top_eV": -0.2, "rev-vdW-DF2_prefactor_over_the_top_at_300_°C_per_s": "5.7e+12", "log10_rate_constant_per_s": {"rev-vdW-DF2": [3.6, 5.3, 6.4], "r²SCAN+rVV10": [3.2, 4.9, 6.1], "optB88-vdW": [3.4, 5.1, 6.3], "RPBE": [2.5, 4.4, 5.7], "range": [1.1, 0.9, 0.7], "range_without_RPBE": [0.4, 0.4, 0.3]}}, "backward": {"rev-vdW-DF2_zero_point_change_to_the_top_eV": -0.04, "rev-vdW-DF2_prefactor_over_the_top_at_300_°C_per_s": "2.5e+13", "log10_rate_constant_per_s": {"rev-vdW-DF2": [4.4, 6.0, 7.2], "r²SCAN+rVV10": [2.9, 4.8, 6.1], "optB88-vdW": [4.7, 6.3, 7.4], "RPBE": [5.5, 7.0, 8.0], "range": [2.6, 2.2, 1.9], "range_without_RPBE": [1.8, 1.5, 1.3]}}, "from_the_gas": {"about": "Of an ideal gas that is trapped at every collision, and then either leaves or takes this step, on 15 sites a nm².", "collisions_per_site_and_s_at_10_Pa": [12000.0, 11000.0, 10000.0], "log10_chance_per_collision": {"rev-vdW-DF2": [-9.5, -8.5, -7.7], "r²SCAN+rVV10": [-8.5, -7.6, -7.0], "optB88-vdW": [-10.0, -8.9, -8.1], "RPBE": [-18.7, -16.1, -14.2], "range": [10.2, 8.5, 7.2], "range_without_RPBE": [1.5, 1.3, 1.1]}}}, "in_rev-vdW-DF2": {"apart": {"CH3CHCH2*": "C to 1 Ni (×2)", "CH2CHCH2*": "C to 1 Ni (×2); C to 1 Al", "H*": "H to 1 Al and 2 Ni"}, "along_the_path": {"before": {"eV_against_the_top_on_the_structures_mesh": -1.01, "parting_C6–H8_Å": 1.1, "bonded": "C to 1 Ni (×2)"}, "top": {"eV_against_the_top_on_the_structures_mesh": 0.0, "parting_C6–H8_Å": 1.64, "bonded": "C to 1 Ni; H to 1 Al and 1 Ni"}, "after": {"eV_against_the_top_on_the_structures_mesh": -0.76, "parting_C6–H8_Å": 3.09, "bonded": "C to 1 Ni (×2); C to 1 Al; H to 1 Al and 2 Ni"}}, "at_the_top": {"bonds_to_the_slab_Å": {"C1–Ni(s)": [2.12], "H8–Ni(s)": [1.65], "H8–Al(s)": [2.01]}, "own_bonds_Å": {"C1–H2": 1.09, "C1–H3": 1.09, "C1–C4": 1.43, "C4–H5": 1.1, "C4–C6": 1.4, "C6–H7": 1.09, "C6–H9": 1.09}, "bader_charge_e": -0.42, "bader_charges_e": {"C1": -0.15, "H2": 0.02, "H3": 0.02, "C4": -0.1, "H5": 0.03, "C6": -0.12, "H7": 0.04, "H8": -0.2, "H9": 0.05}, "work_function_eV": {"clean": 4.89, "with_it": 4.35}, "d_band_centre_of_the_bonded_atoms_when_clean_eV": -1.53, "largest_move_of_a_slab_atom_Å": 0.21, "wavenumbers_cm-1": "680i 60 70 102 223 337 371 411 446 666 795 846 905 923 953 976 1118 1192 1241 1374 1438 1484 2995 3018 3030 3067 3123", "structure_Å": "C1 0.00 0.00 2.15; H2 -0.83 -0.65 2.45; H3 0.97 -0.42 2.42; C4 -0.16 1.40 2.40; H5 0.74 2.01 2.40; C6 -1.39 2.04 2.65; H7 -2.25 1.44 2.94; H8 -2.19 2.35 1.25; H9 -1.38 3.07 3.00; Ni(s) 0.12 0.08 0.03; Al(s) -0.64 2.50 -0.03; Ni(s) -3.10 2.48 -0.12"}}, "notes": ["In RPBE the reactant lies above the free molecule at this structure, so that method's rates here mean little.", "No barrier was sought between the gas and its adsorbed state."], "run_times": ["a search for a fragment's poses with the learned potential PET-MAD (73 atoms): 137 s on 16 vCPUs (AMD EPYC).", "a search for a step's saddles with the learned potential PET-MAD (73 atoms): 552 s on 16 vCPUs (AMD EPYC).", "rev-vdW-DF2 search for a saddle and its ends in our DFT code, with the learned potential PET-MAD choosing the steps (73 atoms): 662 s on 16 vCPUs (AMD EPYC).", "rev-vdW-DF2 relaxation of a slab in our DFT code (64 atoms): 23 s on 16 vCPUs (AMD EPYC).", "rev-vdW-DF2 single point on a slab in our DFT code, with a search for lower electronic states, 3 runs (64 to 73 atoms): 11 to 194 s each on 16 vCPUs (AMD EPYC).", "r²SCAN+rVV10 single point on a slab in our DFT code, with a search for lower electronic states, 2 runs (64 to 73 atoms): 71 to 95 s each on 16 vCPUs (AMD EPYC).", "optB88-vdW single point on a slab in our DFT code, with a search for lower electronic states, 2 runs (64 to 73 atoms): 18 to 38 s each on 16 vCPUs (AMD EPYC).", "RPBE single point on a slab in our DFT code, with a search for lower electronic states, 2 runs (64 to 73 atoms): 17 to 32 s each on 16 vCPUs (AMD EPYC).", "searches for saddles and their ends with a learned potential, and not DFT (73 atoms): 22 s on one shared H100.", "rev-vdW-DF2 force constants of an adsorbate by finite differences in our DFT code, 2 runs (73 atoms): 308 to 327 s each on 16 vCPUs (AMD EPYC)."]}